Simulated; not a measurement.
{"formula": "CaAlO(BO3)", "space_group": "Ccc2", "property": "point defect", "of": {"defect": "O vacancy", "site": ["O", "8d", 0.1511, 0.3671, 0.7316]}, "method": {"name": "r²SCAN supercell at one k-point, searched from several starting structures in PBEsol, corrected for its size, and set against HSE06's band edges", "program": "VASP 6.6.1, with our DFT code for the band edges and the permittivity, and pydefect 0.10.1 for the correction", "known_error": "Seven anion vacancies' levels were 0.6 eV from measured ones on average; formation energies were 0.5 eV off for Schottky and Frenkel pairs, nearly all in halides, and a like calculation of neutral oxygen vacancies was 0.8 eV off."}, "notes": ["The remaining notes are on the crystal's structure and ground state.", "The gap in r²SCAN is typically 20 to 30% too narrow, by our tests."], "caution": "Some of these results are doubtful; see the notes after them.", "values": {"host_band_gap_eV": 6.59, "stable_charges": [2, 0], "further_charges_may_be_stable": true, "transition_levels": [{"charges": "+2/0", "above_valence_band_eV": 3.56, "below_conduction_band_eV": 3.02}], "formation_energy_with_fermi_level_at_valence_band_top_eV": {"+2": -5.27, "+1": -1.5, "0": 1.86}, "formation_energy_with_fermi_level_in_mid_gap_eV": 1.31, "growth_for_these_energies": {"favours_the_defect": "most", "chemical_potentials_from_elements_at_0_K_eV": {"O": -4.43}, "in_equilibrium_with": ["the phases into which the crystal would decompose, in its place", "solid Ca₂B₂O₅ from the Materials Project", "solid B₆O from the Materials Project", "solid Ca₃(BO₃)₂ from the Materials Project"]}, "opposite_growth": {"chemical_potentials_from_elements_at_0_K_eV": {"O": -1.1}, "in_equilibrium_with": ["the phases into which the crystal would decompose, in its place", "O₂ gas at 1000 K and 1 bar"], "adds_to_formation_energy_eV": 3.33}, "capture_of_a_carrier": {"charge_before": 0, "captures": "hole", "zero_phonon_line_eV": 3.36, "relaxation_energy_eV": 2.03, "mean_phonon_energy_meV": 75, "huang_rhys_factor": null, "classical_barrier_to_nonradiative_capture_eV": 0.22, "emission_peak_if_radiative_eV": 1.33, "emission_width_at_300_K_eV": 0.97}}, "structure": {"cell": {"a": 8.259, "b": 15.232, "c": 5.751}, "sites": [["Ca", "8d", 0.1426, 0.093, 0], ["Al", "8d", 0.0136, 0.294, 0.2713], ["B", "8d", 0.2368, 0.39, 0.5342], ["O", "8d", 0.0316, 0.2332, 0.018], ["O", "8d", 0.131, 0.0579, 0.5632], ["O", "8d", 0.1511, 0.3671, 0.7316], ["O", "8d", 0.1881, 0.3611, 0.3169]], "relaxed_in": "r²SCAN", "starting_structure": "a measured one from the Crystallography Open Database"}, "ground_state": {"method": "r²SCAN", "program": "our DFT code", "energy_above_hull_meV_per_atom": 10, "magnetic_order": "none"}, "notes_on_the_results": {"notes": ["From another starting structure this defect rearranged the whole cell, so a lower form exists, its energies are upper limits, and its levels may be wrong.", "Charges from +2 to 0 were calculated, in a supercell of 84 atoms whose images lie 10.1 Å apart. There, at one mean-value k-point, away from Γ, VASP relaxed eight defect structures with PBEsol, and then, with r²SCAN, the best at each charge that the defect held. A relaxation stops, often at its first step in the second functional, once it is predicted to gain under 4 meV more in the first or 8 meV in the second, and that gain is counted. One that runs out of steps may have up to 50 meV left. The size correction (after Kumagai and Oba) uses a static permittivity of 5.4 to 8.5 by axis. Of two sites it is on the one that is lowest at a charge of +2, by 1.38 eV in PBEsol. Its other charges were started only there, and on another site its levels may differ. Of the four sites that O has, only three were calculated.", "Aligned by the mean electrostatic potential, HSE06's valence-band top lies 0.84 eV below r²SCAN's, and its conduction-band bottom 0.30 eV above r²SCAN's, whose gap is 5.45 eV with the supercell's settings. Unless it is said below, a deep level stays put while those edges move, so its depth changes by that edge's shift.", "The level (+2/0) takes more than one electron at once (negative U), and there the charge +1 lies 0.21 eV higher.", "At a charge of +2, one Al atom nearby moves 1.1 Å away from the site, and then has 4 O at 1.71 to 1.87 Å. At a charge of 0, its nearest B (at first 1.38 Å away) moves about 0.2 Å inwards.", "These energies put the crystal 10 meV per atom above its competing phases of other formulas, which is within the functional's error, so it is taken as level with them, which narrows the chemical potentials' range or fixes them.", "At a charge of 0 the defect can capture a hole from the valence-band top, which frees 3.36 eV. The atoms then move, by 8.6 amu^½ Å in mass-weighted distance, and give 2.03 eV to phonons, so the emission peaks at 1.33 eV. Of that relaxation, 0.49 eV is the correction for the cell's size, mostly for the ions' polarisation beyond it. The motion and its forces are only those within the cell. By the forces that set off that motion, the phonons' mean energy is 75 meV, and so the Huang–Rhys factor is 27. That makes the band 0.92 eV wide at half its height in the cold, and 0.97 eV at 300 K. The two states' parabolas cross 0.22 eV up, which is the classical barrier to capture without light. Any error in HSE06's gap passes into these energies. This capture is at the level (+1/0), 3.36 eV above the valence-band top and 3.23 eV below the conduction-band bottom. That isn't among the levels above, since the state at a charge of +1 misses being stable by 0.21 eV where it comes nearest. In that state, with one unpaired electron and 59% of the atoms' spin on one B, one Al atom nearby moves 1.0 Å away from the site, and then has 4 O at 1.71 to 1.90 Å. Stiff modes rule the phonons' mean energy, and far softer ones the atoms' motion, so that Huang–Rhys factor can't be trusted. The hole is taken from its band's edge, though by this method it first traps itself in this crystal, by 1.17 eV, which would lower the zero-phonon line by as much. In our tests in GaN, this method's emission peaks were 0.15 to 0.9 eV too low.", "It didn't settle on every site, so a lower one may have been missed. No run was made at a negative charge, since the search stops where PBEsol shows no level of the defect's own for more electrons, so such a state isn't ruled out.", "O₂ is taken as no richer than at 1000 K and 1 bar, and all else is at 0 K. With the Fermi level less than 2.64 eV above the valence-band top its energy is below zero, so it would form until it had pushed the Fermi level back.", "Only the nearest neighbours are listed, so longer bonds may be left out. HSE06 often makes so wide a gap too narrow, by a few tenths of an eV or, in the widest, by over 2 eV, so levels may lie further from one edge or both than is given, and one just inside the true gap may be missed. The edges' error also passes into the formation energies of charged states, and of those with a shallow or localised carrier."]}, "run_times": {"this_property": ["Our DFT code, r²SCAN single point (28 atoms, 24 k-points): 9 s on 4 vCPUs (AMD EPYC).", "Our DFT code, HSE06 single point (28 atoms, 24 k-points): 47 s on 16 vCPUs (AMD EPYC).", "Our DFT code, r²SCAN single point with band energies (28 atoms, 48 k-points, bands at 4 k-points): 24 s on 4 vCPUs (AMD EPYC).", "Our DFT code, r²SCAN DFPT Γ-point phonons, permittivity and Born charges with their ground state (28 atoms, 24 k-points, further k-points of its own for the field's response): 74 s on 16 vCPUs (AMD EPYC).", "pydefect, finite-size charge corrections, 10 runs: 2 to 3 s each on 4 vCPUs (AMD EPYC), summing to 25 s.", "Its runs, timed or not, include those on the perfect crystal, and any on an element, but not those behind its hull of competing phases."]}}